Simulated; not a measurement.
{"formula": "Ag4Ga2Al3", "space_group": "P3m1", "property": "plasma frequency and Fermi velocity", "method": {"name": "r²SCAN", "program": "The DFT code and BoltzTraP2 26.3.1", "known_error": "In our tests on 28 metals, its plasma frequencies missed the measured ones by 13% in the median and were mostly too high, most of all in the magnets Fe and FeSn, at 1.7 and 2.6 times the measured."}, "notes": ["BoltzTraP2 interpolated the bands from 3074 irreducible k-points. The sums over the Fermi surface are at 300 K, without spin–orbit coupling. The plasma frequency is Drude's, unscreened. All electrons are taken to have one mean free path λ, which isn't calculated. Correlations that make electrons heavier are left out."], "values": {"plasma_frequency_eV": 7.28, "rms_fermi_velocity_1e5_m_per_s": 10.7, "resistivity_times_mean_free_path_1e-16_ohm_m2": 10.6, "lowest_plasma_frequency_eV": 6.47, "highest_plasma_frequency_eV": 7.65, "resistivity_times_mean_free_path_along_best_axis_1e-16_ohm_m2": 9.69, "resistivity_times_mean_free_path_along_worst_axis_1e-16_ohm_m2": 13.1}, "structure": {"cell": {"a": 2.924, "c": 20.589}, "sites": [["Ag", "1a", 0, 0, 0], ["Ag", "1a", 0, 0, 0.2107], ["Ag", "1b", "1/3", "2/3", 0.3269], ["Ag", "1b", "1/3", "2/3", 0.539], ["Ga", "1a", 0, 0, 0.6524], ["Ga", "1a", 0, 0, 0.8709], ["Al", "1a", 0, 0, 0.4321], ["Al", "1b", "1/3", "2/3", 0.1053], ["Al", "1b", "1/3", "2/3", 0.7611]], "relaxed_in": "r²SCAN", "starting_structure": "a calculated one from the Alexandria database"}, "ground_state": {"method": "r²SCAN", "program": "dft", "energy_above_hull_meV_per_atom": 77, "magnetic_order": "none"}, "notes_on_the_results": {"notes": ["The plasma frequency is 7.65 eV in the ab plane and 6.47 along c, with a root mean square of 7.28. On their own k-mesh, these sums have 0.30 states per eV and atom at the Fermi level.", "The resistivity times λ is 9.69 × 10⁻¹⁶ Ω m² in the ab plane and 13.1 along c, with a harmonic mean of 10.6."]}, "run_times": {"this_property": ["r²SCAN single point with band energies (9 atoms, 338 k-points, bands at 61 k-points): 16 s on 4 vCPUs (AMD EPYC).", "r²SCAN single point with band energies, 10 runs (9 atoms, 338 k-points): from 13 s (bands at 182 k-points) to 25 s (bands at 1,024 k-points) on 16 vCPUs, summing to 3.2 min.", "BoltzTraP2, band interpolation and Boltzmann transport, 5 runs (9 atoms, 6 bands): from 12 s (61 irreducible k-points) to 73 s (3,074 irreducible k-points) on 4 vCPUs (AMD EPYC), summing to 2.1 min.", "Together these used 61 vCPU-minutes."]}}